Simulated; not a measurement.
{"formula": "Cu2Ga2SeS3", "space_group": "C2", "property": "Seebeck coefficient against doping and temperature", "of": {"carriers": "holes"}, "method": {"name": "Boltzmann equation at a constant relaxation time, on HSE06's bands with spin–orbit coupling, as our own script fitted them to its levels and r²SCAN's", "program": "The DFT code and BoltzTraP2 26.3.1"}, "notes": ["BoltzTraP2 interpolated the bands from 484 k-points that symmetry leaves distinct, and misses further points near the edges by about 1 meV.", "Each mass is that of one parabolic band with as many holes and the same conductivity or Seebeck coefficient.", "The values without an axis are for grains of all orientations side by side. In so low a symmetry the axes are the conductivity's principal ones, which are found anew at each doping and temperature.", "While one sign of carrier conducts, the coefficient depends on how the relaxation time changes with energy, and not on its length. The second set of values has scattering in proportion to the density of states, which in doped crystals missed measurements by more, nearly always falling short, and sometimes had the wrong sign.", "Doping only moves the Fermi level in the static crystal's bands, which is crude at 10²¹ per cm³. Phonon drag and polarons are left out, and whether the crystal can be so doped or so heated isn't calculated.", "The remaining notes are on the crystal's structure and ground state.", "r²SCAN puts Cu's and Ag's filled d levels too high, so such a compound's gap is typically 0.6 to 1.1 eV too narrow, and can close."], "caution": "Some of these results are doubtful; see the notes after them.", "structure": {"cell": {"a": 11.926, "b": 5.38, "c": 5.397, "beta": 116.67}, "sites": [["Cu", "4c", 0.1324, 0, 0.8679], ["Ga", "4c", 0.1267, 0.4804, 0.3825], ["Se", "2a", 0, 0.7444, 0], ["S", "2b", 0, 0.2353, 0.5], ["S", "4c", 0.2498, 0.2355, 0.2522]], "relaxed_in": "r²SCAN", "starting_structure": "a calculated one from the Open Quantum Materials Database"}, "values": {"net_doping_per_cm3": [1e+18, 1e+19, 1e+20, 1e+21], "seebeck_coefficient_microvolt_per_K": {"300 K": [488, 299, 153, 69], "600 K": [644, 448, 266, 124], "900 K": [725, 527, 334, 164]}, "seebeck_coefficient_with_scattering_by_density_of_states_microvolt_per_K": {"300 K": [382, 194, 62, 30], "600 K": [516, 321, 148, 56], "900 K": [601, 404, 218, 82]}, "seebeck_coefficient_by_axis_microvolt_per_K": {"best conducting": {"300 K": [470, 281, 136, 62], "600 K": [621, 424, 245, 114], "900 K": [705, 508, 316, 154]}, "second": {"300 K": [507, 315, 158, 70], "600 K": [651, 454, 269, 125], "900 K": [728, 531, 337, 166]}, "third": {"300 K": [513, 324, 183, 76], "600 K": [680, 484, 297, 134], "900 K": [750, 552, 356, 174]}}, "conductivity_over_relaxation_time_1e18_per_ohm_m_s": {"300 K": [0.04, 0.39, 3.5, 30], "600 K": [0.034, 0.33, 3.2, 29], "900 K": [0.03, 0.3, 3.0, 27]}, "conductivity_over_relaxation_time_by_axis_1e18_per_ohm_m_s": {"best conducting": {"300 K": [0.064, 0.62, 5.0, 34], "600 K": [0.045, 0.45, 4.2, 32], "900 K": [0.036, 0.36, 3.5, 30]}, "second": {"300 K": [0.035, 0.35, 3.4, 30], "600 K": [0.032, 0.32, 3.2, 29], "900 K": [0.029, 0.29, 2.9, 27]}, "third": {"300 K": [0.021, 0.21, 2.1, 27], "600 K": [0.023, 0.23, 2.4, 26], "900 K": [0.024, 0.24, 2.4, 24]}}, "fermi_level_below_the_valence_band_top_eV": {"300 K": [-0.07, -0.01, 0.07, 0.23], "600 K": [-0.23, -0.11, 0.02, 0.21], "900 K": [-0.41, -0.24, -0.05, 0.17]}, "conductivity_mass_in_electron_masses": {"300 K": [0.7, 0.72, 0.81, 0.93], "600 K": [0.84, 0.84, 0.87, 0.97], "900 K": [0.94, 0.94, 0.95, 1.0]}, "seebeck_mass_in_electron_masses": {"300 K": [0.96, 1.0, 1.4, 2.4], "600 K": [1.6, 1.6, 1.8, 2.3], "900 K": [2.0, 2.0, 2.1, 2.3]}, "highest_power_factor_over_relaxation_time_1e10_W_per_m_K2_s": {"300 K": 14, "600 K": 45, "900 K": 73}, "doping_at_that_power_factor_per_cm3": {"300 K": 9e+20, "600 K": 1e+21, "900 K": 1e+21}, "seebeck_coefficient_at_that_power_factor_microvolt_per_K": {"300 K": 74, "600 K": 124, "900 K": 164}, "with_a_coefficient_of_at_least_100_microvolt_per_K": {"highest_power_factor_over_relaxation_time_1e10_W_per_m_K2_s": {"300 K": 13}, "doping_at_that_power_factor_per_cm3": {"300 K": 4e+20}, "seebeck_coefficient_at_that_power_factor_microvolt_per_K": {"300 K": 101}}, "gap_of_these_bands_eV": 1.93}, "ground_state": {"method": "r²SCAN", "program": "dft", "energy_above_hull_meV_per_atom": 5, "magnetic_order": "none"}, "notes_on_the_results": {"notes": ["The bands are r²SCAN's, corrected by a fit to HSE06's own levels at 46 k-points. Near the edges the fit misses a point that is left out of it by about 4 meV, on average.", "The bands have a gap of 1.93 eV, against a gap of 1.07 eV in r²SCAN with spin–orbit coupling.", "Within 0.3 eV of their top, the valence bands have maxima at Γ (one valley), at Γ (one valley, 0.10 eV lower) and at Γ (one valley, 0.16 eV lower).", "The highest power factor is sought among the dopings of 10¹⁷ to 10²¹ per cm³ that give the coefficient the carriers' own sign, and leave the Fermi level within 0.5 eV of the gap. At 600 and 900 K it is still rising at one of those limits. At 300 K its coefficient is under 100 μV/K in size, so the carriers' own conduction of heat would leave a poor thermoelectric."], "on_the_method": {"known_error": "In our only tests with gaps over 1 eV in r²SCAN, on three oxides and TiCoSb, whose gaps reach 2.2 eV, it fell short of all 14 measured coefficients, typically by a third."}}, "run_times": {"this_property": ["r²SCAN+SOC single point with band energies, 8 runs (8 atoms, 60 k-points): from 15 s (bands at 14 k-points) to 33 s (bands at 92 k-points) on 16 vCPUs (AMD EPYC), summing to 3.5 min.", "r²SCAN+SOC single point with band energies (8 atoms, 60 k-points, bands at 4 k-points): 27 s on 4 vCPUs (AMD EPYC).", "Gaussian-process model of a hybrid's correction to the bands, 3 runs: 2 to 3 s each on 4 vCPUs (AMD EPYC), summing to 7 s.", "HSE06+SOC single point with band energies, 2 runs (8 atoms, 3×3×3 k-mesh, light settings): 2.3 min (bands at 16 k-points) and 3.3 min (bands at 20 k-points) on 16 vCPUs (AMD EPYC).", "BoltzTraP2, band interpolation and Boltzmann transport (8 atoms, 12 bands, 484 irreducible k-points): 30 s on 4 vCPUs (AMD EPYC).", "BoltzTraP2, band interpolation and search for valleys (8 atoms, 12 bands, 484 irreducible k-points): 28 s on 4 vCPUs (AMD EPYC).", "Together these used 2.5 vCPU-hours."]}}